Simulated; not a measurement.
{"formula": "BiCuOSe", "space_group": "P4/nmm", "property": "lattice thermal conductivity", "of": {"temperature_K": 300}, "method": {"name": "the phonons' Boltzmann equation with three-phonon, four-phonon and isotope scattering, and wave-like tunnelling between branches, on forces from r²SCAN", "program": "The DFT code, phono3py 4.13 and FourPhonon 1.3, with our own scripts for the force constants", "known_error": "In our tests near 300 K, some in PBEsol, crystals that were too anharmonic for this method or had imaginary modes came out at 0.3 to 4 times the measured value."}, "notes": ["The crystal is taken as perfectly ordered, and any mixing of its elements on one kind of site, as in a solid solution, would usually lower the conductivity, and greatly if their masses differ widely.", "Wavevectors q are in the reciprocal axes of the conventional cell.", "The vibrations are calculated without spin–orbit coupling, which can shift them with such heavy atoms.", "The remaining notes are on the crystal's structure and ground state.", "The ground state's two gaps alone don't show whether spin–orbit coupling has inverted the bands.", "r²SCAN puts Cu's and Ag's filled d levels too high, so such a compound's gap is typically 0.6 to 1.1 eV too narrow, and can close.", "With spin–orbit coupling a gap in r²SCAN is usually too narrow, unless the bands are inverted, so it needn't be nearer the real one than the gap without."], "caution": "Some of these results are doubtful; see the notes after them.", "structure": {"origin_choice": 2, "cell": {"a": 3.916, "c": 9.035}, "sites": [["Bi", "2c", 0.25, 0.25, 0.3612], ["Cu", "2a", 0.75, 0.25, 0], ["O", "2b", 0.75, 0.25, 0.5], ["Se", "2c", 0.25, 0.25, 0.8276]], "relaxed_in": "r²SCAN", "starting_structure": "a calculated one from the Materials Project"}, "values": {"conductivity_W_per_m_K": null}, "measured": ["The measured thermal conductivity of the lattice is 1.3 W/(m K), perpendicular to the pressing direction, at room temperature, by the laser flash method, on a polycrystal (Novitskii et al., arXiv:2104.10509, 2021).", "Defects scatter too, so a real sample's value tends to lie below a perfect crystal's."], "ground_state": {"method": "r²SCAN", "program": "dft", "energy_above_hull_meV_per_atom": 0, "magnetic_order": "none"}, "notes_on_the_results": {"notes": ["The conductivity isn't settled, since at 300 K the calculated widths of its phonons are on average 16.0% of their frequencies, counting none as over 100%, and we trust this perturbation theory only up to 8%. The fitted force constants give no imaginary phonon.", "The solution itself came to 1.17 W/(m K), as a mean over directions. That and the figures below may be far off, and count as no values. In our tests, crystals that were too anharmonic mostly came out at 0.4 to 0.9 times their measured conductivities, but CuI at 4 times. The force constants were fitted to the forces in 90 randomly displaced supercells, with Born charges found by perturbation theory with r²SCAN.", "By direction, the solution came to 1.46 W/(m K) in the plane of a and b, and 0.59 along c.", "The heat capacity is 2.22 MJ/(m³ K). In displacements as large as classical thermal motion's, the cubic forces are 22% of the harmonic ones. The strongest bonds set that figure, which says little of a loosely held atom. Over all the modes, most of which carry little heat, the phonons' widths are on average 16.0% of their frequencies. Four-phonon collisions make 22% of the scattering of those that carry the heat.", "Half of the heat is carried by phonons below 47 cm⁻¹, and nine tenths below 342, in a spectrum that reaches 492 and whose widest gap runs from 177 to 221. Half is carried by free paths of over 4.1 nm, in modes that hold 3.2% of the heat capacity. Half is carried by phonons that are faster than 2.1 km/s, and half by those that live longer than 3.5 ps. These medians follow whichever modes still carry the heat, so more scattering can raise them. Those figures are of the mean over directions. In the worst one, half of the heat is carried by modes that hold 0.05% of the heat capacity, and the carriers' velocities have a median component that way of 1.6 km/s, and their lifetimes a median of 18 ps. In the best, those are 2.7%, 1.8 km/s and 2.0 ps.", "By frequency, in steps of 50 cm⁻¹ from zero, the shares of the heat are 54, 10, 7, 1, 2, 8, 9 and 5%, with 4% above 400. By branch, counted from the lowest at each wavevector, the first 6 carry 15, 17, 21, 5, 1 and 0%, and the other 18 together 40%.", "These are the 8 modes with the largest shares of the heat on this mesh of 1,575 wavevectors, each with its number of equivalent wavevectors, its frequency, speed and lifetime, and their joint share: branch 3 at q = (1/15, 0, 0), ×4, 23 cm⁻¹, 4.0 km/s, 24 ps, 6.0%; branch 3 at q = (0, 0, 1/7), ×2, 18 cm⁻¹, 3.4 km/s, 56 ps, 4.4%; branch 3 at q = (1/15, 0, 1/7), ×8, 28 cm⁻¹, 3.3 km/s, 9.7 ps, 2.7%; branch 1 at q = (1/15, 0, 1/7), ×8, 14 cm⁻¹, 1.8 km/s, 30 ps, 2.4%; branch 3 at q = (1/15, 1/15, 0), ×4, 33 cm⁻¹, 3.8 km/s, 11 ps, 2.0%; branch 3 at q = (1/15, 1/15, 1/7), ×8, 36 cm⁻¹, 3.3 km/s, 6.9 ps, 1.7%; branch 2 at q = (1/15, 1/15, 0), ×4, 16 cm⁻¹, 1.8 km/s, 30 ps, 1.3%; branch 3 at q = (0, 0, 2/7), ×2, 35 cm⁻¹, 3.1 km/s, 24 ps, 1.2%. The modes nearest Γ also stand for the longer waves that the mesh misses, so their shares, and those of the lowest frequencies, depend on the mesh. The four-phonon rates are sampled at random, so the lifetime and share of a mode that is scattered mostly that way can be far off.", "It would be 33% higher without four-phonon scattering, the same with one isotope of each element, and 1% lower by relaxation times, which treat every collision as resisting the flow. Tunnelling between modes gives 19% of it, or 0.22 W/(m K), which is left out of the shares of the heat above. Our own correction for the longest sound waves, which phono3py's mesh samples poorly, gives 8% of the conductivity. In grains of 100 nm, whose walls scatter every phonon, it is 1.03 W/(m K), or 88% as much. Of the heat in those grains, tunnelling aside, half is carried below 54 cm⁻¹ and nine tenths below 350, and the lowest three branches carry 46%. With the bulk crystal's tunnelling, the conductivity within such a grain is 1.33 W/(m K) along a, 1.33 along b and 0.44 along c. Tunnelling isn't calculated again for the mean values without four-phonon scattering, with one isotope of each element and in grains, but is held at 0.22 W/(m K).", "By the fitted force constants, the lowest optical mode at Γ is 40 cm⁻¹, moving the atoms mostly perpendicular to c, with 41% of its kinetic energy on Bi, 34% on Se and 25% on Cu; and the lowest mode of the waves that double the cell, at Z, is 20 cm⁻¹, moving the atoms mostly perpendicular to c, with 93% of its kinetic energy on Bi. Under 40 cm⁻¹ the fit can be off by tens of cm⁻¹, and can hide a weak instability.", "At 300 K its phonons are strongly damped. Heat then also shifts their frequencies, which is left out, and can change the value by a third or more.", "A separate calculation of its harmonic spectrum, by frozen waves, found no imaginary mode at its own wavevectors."]}, "run_times": {"this_property": ["Drawing of randomly displaced supercells: 1 s on 4 vCPUs (Intel Xeon).", "r²SCAN single point, 72 runs: from 11 s (24 atoms, 12 k-points) to 2.1 min (40 atoms, 10 k-points) on 4 vCPUs, summing to 32 min.", "r²SCAN single point, 21 runs: from 9 s to 20 s (both of those: 40 atoms, 10 k-points) on 16 vCPUs (AMD EPYC), summing to 4.1 min.", "r²SCAN single point (40 atoms, 10 k-points): 3 s on one H100 GPU.", "r²SCAN DFPT permittivity and Born charges with their ground state (8 atoms, 256 k-points, 1,014-point k-mesh for the density and further k-points of its own for the field's response): 49 s on 16 vCPUs (AMD EPYC).", "phono3py and FourPhonon, phonon Boltzmann transport with three-phonon scattering and randomly sampled four-phonon processes, after a fit of force constants to given forces (8 atoms, 1,575 three-phonon q-points): 3.2 min on 16 vCPUs (AMD EPYC).", "Together these used 4.3 vCPU-hours and 3 s of an H100."]}}